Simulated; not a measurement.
{"formula": "BaSrInSbO6", "space_group": "F-43m", "property": "phonon spectrum", "method": {"name": "harmonic phonons by finite displacements in r²SCAN", "program": "Our DFT code for the forces and phonopy 4.13 for the interpolation, with our own scripts for the force constants and sums", "known_error": "In our tests of r²SCAN, 11 of 136 crystals with a measured structure had an imaginary mode, and in 7 crystals whose lowest mode was at 20i to 73i cm⁻¹, VASP's lay within 9 cm⁻¹ of it."}, "notes": ["The force constants are from frozen waves at 3 distinct wavevectors, on a superlattice that is at least 11 Å across.", "The LO–TO splitting is from Born charges and ε∞ found by perturbation theory in our DFT code with r²SCAN.", "The zone's boundary is listed only where a wave doubles the cell.", "The dispersion's lines are in the reciprocal axes of the conventional cell, and run from Γ up to the wave that doubles the primitive cell. A point with * is interpolated, which is least sure for the lowest branches, and can make a real mode imaginary. At ζ = 0 the longitudinal modes have their shift for that direction.", "A negative frequency is an imaginary one.", "The values leave out spin–orbit coupling.", "The remaining notes are on the crystal's structure and ground state.", "The gap of an oxide of Zn, Cd, In or tetravalent Sn in r²SCAN is often half the real one."], "caution": "Some of these results are doubtful; see the notes after them.", "values": {"has_imaginary_modes": true, "most_imaginary_frequency_cm-1": -126, "most_imaginary_at": "Γ", "highest_frequency_cm-1": 784, "optical_frequencies_at_gamma_cm-1": [-126, -126, -126, 72, 72, 72, 128, 128, 128, 215, 215, 215, 222, 222, 222, 310, 310, 310, 359, 359, 359, 536, 536, 663, 663, 663, 784], "frequencies_at_zone_boundary_cm-1": {"X": [-104, 57, 57, 83, 103, 103, 111, 111, 148, 152, 173, 173, 206, 206, 215, 252, 252, 254, 305, 305, 344, 344, 388, 427, 538, 665, 665, 670, 727, 765], "L": [-43, 48, 48, 72, 72, 95, 111, 112, 112, 134, 134, 196, 198, 204, 204, 206, 264, 264, 315, 315, 334, 334, 378, 418, 611, 611, 618, 618, 770, 779]}, "dispersion_cm-1": {"(ζ, 0, 0)": {"ζ = 0": [-126, -126, -126, 0, 0, 0, 72, 72, 102, 128, 128, 145, 215, 215, 222, 222, 222, 266, 310, 310, 352, 359, 359, 403, 536, 536, 663, 663, 753, 784], "ζ = 1/2*": [-116, 25, 25, 66, 66, 86, 86, 94, 113, 123, 123, 178, 216, 216, 216, 236, 236, 238, 306, 306, 355, 355, 370, 414, 536, 599, 664, 664, 740, 781], "ζ = 1": [-104, 57, 57, 83, 103, 103, 111, 111, 148, 152, 173, 173, 206, 206, 215, 252, 252, 254, 305, 305, 344, 344, 388, 427, 538, 665, 665, 670, 727, 765]}, "(ζ, ζ, 0)": {"ζ = 0": [-126, -126, -126, 0, 0, 0, 72, 72, 102, 128, 128, 145, 215, 215, 222, 222, 222, 266, 310, 310, 352, 359, 359, 403, 536, 536, 663, 663, 753, 784], "ζ = 1/2*": [-58, 54, 56, 77, 89, 91, 95, 104, 122, 128, 142, 178, 197, 206, 221, 223, 246, 273, 305, 309, 341, 342, 382, 416, 577, 611, 619, 665, 758, 776], "ζ = 1": [-104, 57, 57, 83, 103, 103, 111, 111, 148, 152, 173, 173, 206, 206, 215, 252, 252, 254, 305, 305, 344, 344, 388, 427, 538, 665, 665, 670, 727, 765]}, "(ζ, ζ, ζ)": {"ζ = 0": [-126, -126, -126, 0, 0, 0, 72, 72, 102, 128, 128, 145, 215, 215, 222, 222, 222, 266, 310, 310, 352, 359, 359, 403, 536, 536, 663, 663, 753, 784], "ζ = 1/4*": [-98, -74, -74, 58, 58, 78, 78, 94, 105, 132, 132, 142, 211, 212, 212, 244, 244, 249, 306, 306, 352, 352, 366, 411, 562, 562, 652, 652, 760, 783], "ζ = 1/2": [-43, 48, 48, 72, 72, 95, 111, 112, 112, 134, 134, 196, 198, 204, 204, 206, 264, 264, 315, 315, 334, 334, 378, 418, 611, 611, 618, 618, 770, 779]}}, "density_of_states": {"bin_width_cm-1": 40, "percent_of_modes": [1, 9, 14, 9, 5, 11, 7, 7, 7, 3, 3, 0, 0, 1, 3, 3, 6, 0, 2, 4], "percent_imaginary": 4.4}, "mean_frequency_cm-1": null, "zero_point_energy_meV_per_atom": null, "vibrational_entropy_J_per_K_mol_atoms": null, "isochoric_heat_capacity_J_per_K_mol_atoms": null}, "structure": {"cell": {"a": 8.221}, "sites": [["Ba", "4a", 0, 0, 0], ["Sr", "4b", 0.5, 0.5, 0.5], ["In", "4c", 0.25, 0.25, 0.25], ["Sb", "4d", 0.75, 0.75, 0.75], ["O", "24g", 0.5095, 0.25, 0.25]], "relaxed_in": "r²SCAN", "starting_structure": "a calculated one from the Materials Project"}, "ground_state": {"method": "r²SCAN", "program": "our DFT code", "energy_above_hull_meV_per_atom": 24, "magnetic_order": "none"}, "notes_on_the_results": {"notes": ["There are imaginary modes at 3 of the 3 wavevectors that were calculated. The lowest calculated mode is 126i cm⁻¹ at Γ. It has 100% of its kinetic energy on O. O moves furthest. So the crystal would distort at 0 K, unless zero-point motion prevents it. Heat can make such a structure stable, which harmonic phonons can't show.", "The optical frequencies at Γ are without the shift of the longitudinal modes, which takes none above the highest.", "The sums over the modes don't count as values, since they need every mode to be real. With every imaginary mode, which is 4.4% of all, taken as a real one of the same size, the sums over the zone give a mean frequency of 290 cm⁻¹, a zero-point energy of 53.9 meV per atom, and at 298 K an entropy of 26.6 and a heat capacity of 20.5 J/(K·mol of atoms). The lowest gap in the spectrum runs from 278 to 300 cm⁻¹."]}, "run_times": {"this_property": ["Our DFT code, r²SCAN single point, 7 runs (10 atoms, 6×6×6 k-mesh): 10 to 29 s each on 4 vCPUs (AMD EPYC), summing to 2.8 min.", "Our DFT code, r²SCAN single point, 13 runs (20 atoms, 108 k-points): 12 to 21 s each on 16 vCPUs (AMD EPYC), summing to 3.3 min.", "Our DFT code, r²SCAN DFPT permittivity and Born charges with their ground state (10 atoms, 5×5×5 k-mesh, further k-points of its own for the field's response): 20 s on 4 vCPUs (AMD EPYC).", "phonopy, phonon spectrum and thermal properties from given force constants (10 atoms): 2 s on 4 vCPUs (Intel Xeon).", "phonopy, phonon density of states from given force constants (10 atoms): 1 s on 4 vCPUs (Intel Xeon).", "phonopy, phonon dispersion from given force constants (10 atoms): 1 s on 4 vCPUs (Intel Xeon).", "Together these used 65 vCPU-minutes."]}}